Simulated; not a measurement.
{"formula": "ZnPt2RhO6", "space_group": "Cmmm", "property": "optical response and colour of a metal", "method": {"name": "r²SCAN", "program": "dft", "known_error": "In our tests on 21 metals, its reflectance near 633 nm missed the measured one by 4 percentage points in the median, but by 19 to 28 in copper, TiN and AuAl₂, and in an earlier test by 38 in VN."}, "notes": ["The spectrum is that of independent particles, without local fields or spin–orbit coupling. The free electrons' damping isn't calculated, but taken as 0.1 eV. The transitions between bands are smeared by 0.1 eV, and their lifetimes, which would smooth peaks and dips, are left out.", "A reflectance is a flat surface's at normal incidence, and the colour is that of its mirror reflection in daylight. They and ε are means over polarisations. The film is free-standing and has that mean ε, and the sunlight is AM1.5G. The sphere is far smaller than the wavelength, and a value for a range is a mean over photon energy.", "The lowest plasmon is taken as the first energy at which ε₁ rises through zero with an ε₂ under 2, or under 5 if that zero is sharp. The strongest peak of energy loss can lie far higher.", "The remaining notes are on the crystal's structure and ground state.", "Without a U, r²SCAN can turn an insulating oxide or halide with moments into a metal.", "r²SCAN can give a metal moments that are too large, or that the real one lacks, and can choose the wrong order."], "caution": "Some of these results are doubtful; see the notes after them.", "values": {"unscreened_plasma_energy_of_free_electrons_eV": 2.25, "least_unscreened_plasma_energy_over_polarisations_eV": 0.76, "polarisation_of_plasmon_and_onset": "along c", "lowest_plasmon_eV": 1.3, "interband_onset_eV": null, "width_of_clear_window_above_plasmon_eV": 0.03, "reflectance_percent": {"450 nm": 37, "550 nm": 29, "633 nm": 32, "650 nm": 31}, "permittivity_at_633_nm": {"ε1": 10, "ε2": 5.3}, "interband_ε2": {"0.5 eV": 2.1, "0.75 eV": 1.8, "1 eV": 2.3, "1.25 eV": 2.2, "1.5 eV": 2.5, "2 eV": 5.6, "3 eV": 8.7, "5 eV": 6.7}, "colour_CIELAB": {"L*": 62, "a*": 3, "b*": -8, "C*": 8}, "sunlight_absorbed_by_an_opaque_piece_percent": 65, "daylight_through_a_10_nm_film_percent": 51, "width_of_hyperbolic_range_eV": 0.94, "absorption_of_a_small_sphere_in_water_um2_per_um3": {"400 to 700 nm": 9.4, "700 to 1350 nm": 7.2}, "mean_interband_ε2_from_800_to_2500_nm": 2.1}, "structure": {"cell": {"a": 7.1, "b": 10.022, "c": 3.121}, "sites": [["Zn", "2a", 0, 0, 0], ["Pt", "4f", 0.25, 0.25, 0.5], ["Rh", "2b", 0.5, 0, 0], ["O", "4j", 0, 0.1487, 0.5], ["O", "8p", 0.2067, 0.3719, 0]], "relaxed_in": "r²SCAN", "starting_structure": "a calculated one from the Open Quantum Materials Database"}, "ground_state": {"method": "r²SCAN", "program": "dft", "energy_above_hull_meV_per_atom": 69, "magnetic_order": "ferromagnetic", "kind_of_order_is_decided_in_this_method": false}, "notes_on_the_results": {"notes": ["The free electrons' plasma energy is 2.25 eV (1.1 along a, 0.8 along b and 3.7 along c). The plasmon is given for light polarised along c, where the crystal conducts best. With the transitions between bands, the lowest plasmon lies at 1.30 eV, where that polarisation's ε₁ rises through zero and ε₂, with the free electrons' part, is 1.5. By axis, the lowest plasmons are: none under 8 eV (a zero at 0.31 eV is too damped) along a, none under 8 eV (a zero at 0.19 eV is too damped) along b and 1.30 eV along c.", "Up to 8 eV, the mean ε₂ of the transitions between bands has local peaks of 10 at 2.7 eV, 6.7 at 5.0 eV and 6.9 at 6.7 eV. For light polarised along c, the ε₂ of the transitions between bands is already over 1 at 0.3 eV, the lowest energy that is looked at, so no onset is given. But it falls under 1 higher up. Counting only energies below 5 eV, it stays there longest from 0.91 eV, and that stretch ends at 1.33 eV. It stays under 1 from the plasmon up to 1.33 eV, which is a clear window of 0.03 eV, less than the transitions are smeared by.", "At 633 nm, depending on the polarisation, it reflects 32% along a, 36% along b and 27% along c, a contrast of 9 points.", "Between 0.5 and 5 eV, a small sphere of it in water absorbs with its most prominent peak at 1.17 eV, where its cross-section for each volume is 28 μm² per μm³ and ε is −3.3 + 1.5i for the polarisation that absorbs most. By 5 eV that cross-section has risen further, to 36. The sphere's plasmon needs ε₁ near −3.5 and a small ε₂.", "From 0.3 eV, the lowest energy that is looked at, to 1.24 eV the crystal is hyperbolic: ε₁ is negative for one polarisation and positive for another, and in both larger in size than ε₂. The loss matters least at 0.73 eV, where ε is 9.3 + 1.5i along a, 12 + 2.8i along b and −26 + 5.0i along c. Its upper end is set by the negative ε₁, and just beyond it ε is −1.2 + 1.4i along c.", "These are the figures of the magnetic order that is given, and can change much with that order. The plasma energy and colour can be far off if the moments are false. Its free electrons move almost only along one direction. Such a metal often opens a gap by a Peierls distortion, which needs a larger cell or less symmetry than the relaxation allows.", "The remaining notes are on the crystal's structure and ground state.", "The magnetic order is undecided, since the lowest states are too close to rank with confidence."]}, "run_times": {"this_property": ["r²SCAN single point with independent-particle optics (10 atoms, 768 k-points, 192-point k-mesh for the optics, 103 bands, k·p interpolation between the k-points, spin-polarised): 45 s on 16 vCPUs (AMD EPYC)."]}}